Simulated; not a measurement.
{"material": "amorphous SiO₂/largely crystalline HfO₂ with an oxide layer of 50% Ta and 50% Y", "family": "dipole layers between amorphous silica and largely crystalline hafnia", "design": {"dopant": "Y", "codopant": "Ta", "share": 50}, "added_cations_1e14_per_cm2": {"Ta": 3.63, "Y": 3.63}, "method": "Learned potentials made this structure. NEP89 quenched the two films, and PET-MAD relaxed them, and then, with every mass set to 25 u, melted the middle of the stack at 5000 K, held it at 3200 K for 4.5 ps, cooled it to 1400 K in 9 ps and then to 100 K, and relaxed it. r²SCAN at 500 eV (PAW, Γ point, dipole correction) then relaxed it for up to 12 steps, towards 0.12 eV/Å. Atoms tagged 0 stayed where the potentials put them, and those tagged 2 moved as one body. The undoped stacks' and crystalline oxides' values were calculated beforehand in the DFT code, with the same PAW files. A threshold shift is the vacuum step of a blank, which is the same stack with a layer of HfO₂, less this stack's.", "check_against_measurements": "This method missed its check: for six elements, differences between mean shifts were 0.32 V off, where 0.25 was allowed and predicting no change gives 0.44. That supports a large change's direction, and not its size. The other quantities are unchecked. Measured with Y alone, in other stacks: −0.14 V for 0.1 nm of its oxide, and −0.22 V for 0.7 nm (Zheng et al., IEEE Transactions on Electron Devices, 2022).", "limits": "There is no silicon channel, gate metal or fixed charge, and the layer was put at the interface by hand. The potentials have no explicit long-range electrostatics. PET-MAD's energies favour large dipoles more than r²SCAN's do, so it probably exaggerates differences between layers. The slab's free faces can set its gap. The melt's height is fixed by an assumed volume for each oxide, which the added thickness mostly repeats.", "note": "This is one small glass. Its step scatters from glass to glass by 0.6 to 1.2 V, depending on the layer, so only the mean of many is a prediction. A state's shares are as the DFT code divides it among the atoms, and another division would give other shares.", "zero_of_the_shifts": "The blank only adds HfO₂ to HfO₂, which should shift nothing, yet its vacuum step lies 0.26 ± 0.05 V from that of the stack with no layer, for an unknown cause. So the zero of these shifts is unsure by about that much, and those from the blank were mostly more negative than the measured ones. This layer's mean shift is negative from the blank and positive from the stack with no layer, so the calculation doesn't show which way it moves a threshold.", "threshold_shift_of_all_cells_V": {"mean": -0.255, "standard_error": 0.076, "cells": 125, "mean_from_the_stack_with_no_layer": 0.014}, "r2SCAN": {"vacuum_step_hafnia_less_silica_eV": -2.238, "slab_gap_eV": 3.448, "highest_filled_state_shares": {"O": 0.95, "Si": 0.04, "Hf": 0.0, "Ta": 0.0, "Y": 0.01}, "lowest_empty_state_shares": {"O": 0.38, "Si": 0.0, "Hf": 0.62, "Ta": 0.0, "Y": 0.0}, "threshold_shift_V": 0.563, "largest_force_left_eV_per_angstrom": 0.806, "dopants": {"Ta": {"effective_coordination_number": 4.72, "oxygen_bond_angstrom": 1.925, "share_of_its_oxygens_on_Si": 0.25, "share_of_its_oxygens_on_Hf": 0.6}, "Y": {"effective_coordination_number": 5.56, "oxygen_bond_angstrom": 2.282, "share_of_its_oxygens_on_Si": 0.45, "share_of_its_oxygens_on_Hf": 0.5}}, "Si_O_Si_bridges": 41, "oxygens_on_one_Si": 14, "O_O_bonds": 0}, "structure_from_the_learned_potentials": {"cell_angstrom": [10.5, 10.5, 30.0], "elements": "O O O Si O O O Si Si Si O O O O Si O O O O O O O O O O Si Si O O O Si Si O Si O O Si O O O Si Si Si O Si O O Si O O O O O O O O Si O Si O O Si Si O Si O Si Si O Si O O O Hf O O Hf O O Hf O O O Hf O O Hf Hf Hf O O Hf Hf O O O Hf Hf O O O O O O O Hf O Hf Hf Hf O O O O O O O Hf O O Hf O O Hf O Hf O O O Hf Hf O Hf O O O O O O O O Hf Hf O O O Ta Y O O Y O O Y Ta Ta Ta O O Y O O O O O O O O", "tags": "100111011010110110000010100110101110001000001010011100100010110000110111221221111112122221112211212222122111121212221111221121111111212112222121111111111111111111111111", "positions_angstrom": [[9.044, 5.596, 15.217], [8.244, 7.063, 5.323], [1.873, 1.411, 7.142], [3.261, 5.632, 11.346], [8.637, 5.908, 12.431], [2.195, 6.283, 10.348], [1.326, 9.439, 7.411], [7.498, 6.115, 11.233], [10.024, 2.658, 9.853], [7.905, 9.722, 8.618], [5.788, 2.964, 10.216], [9.821, 8.393, 6.601], [7.161, 7.684, 11.462], [7.486, 8.896, 16.563], [4.308, 3.884, 6.531], [2.961, 0.864, 11.727], [3.562, 4.17, 10.574], [9.495, 9.501, 8.948], [7.973, 9.884, 5.407], [5.726, 4.216, 5.808], [7.394, 2.097, 5.675], [3.8, 10.243, 7.636], [1.57, 0.791, 14.173], [7.485, 3.846, 7.724], [7.672, 5.996, 9.625], [7.238, 3.66, 6.112], [0.405, 1.994, 6.891], [9.395, 1.153, 13.244], [6.442, 4.969, 11.652], [1.698, 5.361, 7.878], [4.378, 8.179, 12.4], [2.68, 9.256, 8.259], [0.802, 2.814, 10.801], [2.348, 9.958, 11.37], [8.994, 1.58, 10.591], [7.784, 0.582, 7.737], [1.443, 4.853, 6.347], [3.001, 4.612, 5.837], [2.766, 5.132, 12.775], [8.394, 4.509, 5.333], [8.338, 4.94, 8.582], [3.43, 1.327, 7.532], [1.965, 6.646, 8.817], [0.536, 7.417, 8.874], [6.763, 9.238, 11.3], [4.382, 4.26, 8.135], [9.256, 4.089, 9.628], [0.031, 8.687, 8.004], [7.431, 8.528, 7.58], [2.446, 9.6, 9.809], [2.864, 8.742, 12.356], [5.207, 9.338, 11.639], [0.649, 3.451, 6.254], [0.347, 5.81, 5.544], [6.874, 9.758, 9.796], [4.195, 2.248, 6.444], [9.213, 5.822, 5.859], [9.158, 5.789, 7.486], [6.072, 3.384, 11.776], [9.852, 1.128, 6.011], [5.809, 3.65, 15.943], [8.83, 0.944, 19.959], [8.248, 0.815, 6.184], [3.086, 7.684, 8.198], [8.273, 8.459, 6.164], [10.147, 2.132, 8.287], [8.141, 6.166, 13.954], [4.411, 3.321, 9.453], [3.798, 1.894, 9.004], [8.308, 1.28, 12.018], [0.724, 9.864, 11.752], [4.417, 6.756, 11.573], [9.121, 1.065, 22.401], [5.198, 9.901, 23.102], [9.833, 5.827, 20.641], [3.924, 2.759, 24.3], [5.397, 6.222, 22.79], [5.116, 4.254, 18.585], [9.423, 7.998, 21.88], [0.764, 6.208, 19.014], [1.945, 0.71, 19.251], [2.309, 4.799, 18.966], [4.995, 0.558, 18.652], [2.817, 7.784, 24.046], [1.267, 6.896, 17.024], [1.029, 4.435, 22.607], [5.291, 2.689, 22.759], [7.751, 1.022, 23.938], [0.36, 6.431, 22.589], [0.85, 1.635, 16.999], [6.841, 6.196, 16.885], [3.748, 0.976, 20.224], [2.577, 4.438, 23.909], [3.378, 9.739, 24.495], [2.37, 2.716, 20.473], [7.119, 7.037, 21.774], [10.459, 2.633, 22.866], [3.816, 4.227, 20.199], [5.996, 8.17, 23.591], [6.846, 6.009, 24.287], [3.783, 4.342, 22.264], [6.311, 4.407, 22.382], [4.722, 6.146, 20.618], [8.711, 9.543, 23.9], [1.123, 8.38, 23.137], [5.798, 6.124, 18.595], [8.99, 3.82, 22.063], [6.085, 7.619, 15.483], [8.738, 3.974, 19.846], [7.972, 7.644, 23.461], [5.027, 8.826, 16.827], [9.12, 2.692, 24.419], [9.967, 9.886, 17.292], [1.446, 2.768, 24.472], [1.547, 6.193, 24.35], [1.101, 0.776, 22.931], [4.181, 9.588, 20.732], [8.367, 7.294, 20.13], [3.171, 2.553, 17.655], [1.778, 8.498, 19.04], [10.208, 9.872, 22.338], [3.851, 7.812, 22.388], [2.701, 3.215, 14.663], [5.216, 2.233, 17.316], [6.135, 0.079, 24.677], [3.081, 7.73, 16.824], [3.952, 7.148, 18.509], [4.935, 2.555, 20.648], [7.452, 5.526, 19.637], [3.373, 7.788, 20.366], [2.557, 1.629, 15.773], [4.208, 6.483, 15.797], [7.883, 4.335, 23.785], [4.443, 1.232, 15.848], [6.414, 0.96, 22.373], [10.41, 4.344, 18.658], [7.877, 2.2, 20.349], [6.645, 2.774, 24.268], [9.276, 6.068, 23.797], [3.801, 0.962, 22.424], [4.002, 6.05, 24.308], [1.4, 2.854, 18.688], [2.676, 1.158, 24.07], [7.882, 10.45, 19.09], [7.892, 7.698, 14.404], [6.677, 8.091, 19.096], [7.61, 4.305, 16.025], [2.421, 2.81, 12.302], [6.868, 0.971, 16.99], [5.02, 8.01, 13.851], [9.006, 1.567, 16.967], [9.934, 10.272, 20.43], [7.277, 2.468, 12.345], [4.351, 4.65, 14.408], [6.45, 9.767, 17.907], [0.2, 10.313, 13.476], [1.156, 9.998, 18.045], [2.337, 9.733, 16.628], [6.689, 5.462, 14.361], [9.462, 7.821, 16.266], [4.814, 3.25, 12.759], [9.908, 1.937, 19.13], [7.993, 3.618, 17.772], [8.517, 2.888, 15.328], [7.674, 10.274, 12.138], [10.401, 8.909, 14.589], [1.723, 6.729, 20.896], [9.558, 7.312, 18.498]]}, "structure_after_r2SCAN": {"cell_angstrom": [10.5, 10.5, 30.0], "elements": "O O O Si O O O Si Si Si O O O O Si O O O O O O O O O O Si Si O O O Si Si O Si O O Si O O O Si Si Si O Si O O Si O O O O O O O O Si O Si O O Si Si O Si O Si Si O Si O O O Hf O O Hf O O Hf O O O Hf O O Hf Hf Hf O O Hf Hf O O O Hf Hf O O O O O O O Hf O Hf Hf Hf O O O O O O O Hf O O Hf O O Hf O Hf O O O Hf Hf O Hf O O O O O O O O Hf Hf O O O Ta Y O O Y O O Y Ta Ta Ta O O Y O O O O O O O O", "tags": "100111011010110110000010100110101110001000001010011100100010110000110111221221111112122221112211212222122111121212221111221121111111212112222121111111111111111111111111", "positions_angstrom": [[8.664, 5.503, 15.333], [8.244, 7.063, 5.323], [1.873, 1.411, 7.142], [3.216, 5.602, 11.355], [8.436, 5.886, 12.576], [2.181, 6.271, 10.345], [1.326, 9.439, 7.411], [7.432, 6.106, 11.257], [9.985, 2.639, 9.842], [7.905, 9.722, 8.618], [5.757, 2.934, 10.245], [9.821, 8.393, 6.601], [7.125, 7.685, 11.462], [7.052, 8.879, 16.672], [4.308, 3.884, 6.531], [2.779, 0.79, 11.783], [3.542, 4.16, 10.564], [9.495, 9.501, 8.948], [7.973, 9.884, 5.407], [5.726, 4.216, 5.808], [7.394, 2.097, 5.675], [3.8, 10.243, 7.636], [1.411, 0.383, 14.257], [7.485, 3.846, 7.724], [7.679, 5.984, 9.655], [7.238, 3.66, 6.112], [0.405, 1.994, 6.891], [9.32, 1.08, 13.326], [6.356, 4.96, 11.617], [1.698, 5.361, 7.878], [4.27, 8.155, 12.403], [2.68, 9.256, 8.259], [0.776, 2.8, 10.761], [2.2, 9.891, 11.361], [8.975, 1.578, 10.64], [7.784, 0.582, 7.737], [1.443, 4.853, 6.347], [3.001, 4.612, 5.837], [2.661, 5.087, 12.759], [8.394, 4.509, 5.333], [8.338, 4.94, 8.582], [3.43, 1.327, 7.532], [1.965, 6.646, 8.817], [0.536, 7.417, 8.874], [6.706, 9.232, 11.296], [4.382, 4.26, 8.135], [9.235, 4.074, 9.631], [0.031, 8.687, 8.004], [7.431, 8.528, 7.58], [2.396, 9.612, 9.796], [2.752, 8.664, 12.292], [5.156, 9.3, 11.678], [0.649, 3.451, 6.254], [0.347, 5.81, 5.544], [6.86, 9.749, 9.795], [4.195, 2.248, 6.444], [9.213, 5.822, 5.859], [9.158, 5.789, 7.486], [6.016, 3.378, 11.805], [9.852, 1.128, 6.011], [5.409, 3.593, 16.085], [8.608, 0.609, 19.73], [8.248, 0.815, 6.184], [3.086, 7.684, 8.198], [8.273, 8.459, 6.164], [10.147, 2.132, 8.287], [7.78, 6.071, 14.049], [4.408, 3.319, 9.45], [3.798, 1.894, 9.004], [8.265, 1.282, 12.059], [0.578, 9.73, 11.716], [4.37, 6.719, 11.621], [8.537, 0.999, 22.518], [4.614, 9.836, 23.219], [9.267, 5.774, 20.759], [3.34, 2.693, 24.416], [4.813, 6.156, 22.906], [4.665, 4.144, 18.736], [8.849, 7.952, 21.978], [0.243, 6.019, 19.138], [1.712, 0.699, 19.135], [1.84, 4.67, 18.958], [4.64, 0.491, 18.817], [2.233, 7.719, 24.162], [0.798, 6.746, 17.184], [0.445, 4.369, 22.723], [4.707, 2.623, 22.876], [7.167, 0.956, 24.054], [-0.224, 6.365, 22.706], [0.623, 1.535, 16.784], [6.348, 6.132, 16.938], [3.332, 0.89, 20.338], [1.993, 4.372, 24.025], [2.794, 9.674, 24.611], [1.917, 2.614, 20.474], [6.565, 6.989, 21.876], [9.875, 2.567, 22.983], [3.304, 4.172, 20.296], [5.412, 8.104, 23.708], [6.262, 5.944, 24.403], [3.199, 4.276, 22.38], [5.727, 4.342, 22.499], [4.165, 6.08, 20.735], [8.127, 9.477, 24.016], [0.539, 8.314, 23.253], [5.294, 6.033, 18.641], [8.371, 3.749, 22.171], [5.66, 7.606, 15.61], [8.203, 3.995, 19.984], [7.388, 7.578, 23.577], [4.586, 8.736, 17.005], [8.536, 2.626, 24.536], [9.61, 9.683, 17.075], [0.862, 2.702, 24.588], [0.963, 6.128, 24.467], [0.517, 0.71, 23.048], [3.728, 9.503, 20.876], [7.814, 7.323, 20.204], [2.858, 2.514, 17.584], [1.362, 8.548, 19.076], [9.624, 9.806, 22.454], [3.267, 7.746, 22.504], [2.549, 2.953, 14.557], [4.917, 2.188, 17.49], [5.551, 0.013, 24.794], [2.594, 7.63, 16.935], [3.428, 7.009, 18.611], [4.46, 2.508, 20.777], [6.909, 5.522, 19.744], [2.855, 7.732, 20.441], [2.41, 1.409, 15.728], [3.772, 6.458, 15.844], [7.299, 4.27, 23.901], [4.314, 1.056, 16.029], [5.83, 0.895, 22.489], [9.966, 4.025, 19.006], [7.908, 1.986, 20.175], [6.061, 2.709, 24.384], [8.692, 6.002, 23.913], [3.217, 0.897, 22.54], [3.418, 5.984, 24.425], [1.069, 2.686, 18.603], [2.092, 1.092, 24.187], [7.541, 9.866, 19.477], [7.491, 7.585, 14.548], [6.063, 7.957, 19.181], [7.225, 4.244, 16.119], [2.36, 2.777, 12.231], [6.704, 0.931, 17.456], [4.755, 8.009, 13.91], [8.739, 1.252, 16.538], [9.752, 10.228, 20.557], [7.24, 2.477, 12.375], [4.088, 4.562, 14.449], [6.02, 9.651, 18.073], [0.006, 10.081, 13.457], [0.701, 10.011, 18.037], [1.938, 9.623, 16.676], [6.343, 5.326, 14.386], [9.073, 7.676, 16.31], [4.745, 3.242, 12.774], [9.662, 1.171, 18.569], [7.608, 3.697, 17.859], [8.01, 2.814, 15.289], [7.609, 10.274, 12.146], [10.034, 8.668, 14.497], [1.176, 6.654, 20.925], [9.051, 7.141, 18.586]]}, "run_times": ["melt and quench of 2 cells with the learned potential PET-MAD, 64 runs (168 atoms): 2,266 to 6,217 s each on 4 vCPUs (AMD EPYC, Intel Xeon).", "r²SCAN relaxation, 128 runs (168 atoms): 132 to 744 s each on 16 vCPUs (AMD EPYC, Intel Xeon).", "HSE06 single point, 4 runs (168 atoms): 416 to 631 s each on 16 vCPUs (AMD EPYC)."]}